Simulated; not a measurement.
{"formula": "ThOSe", "space_group": "P4/nmm", "property": "relaxed structure and ground state", "method": {"name": "HSEsol", "program": "dft", "in_general": "The crystal is relaxed with density functional theory in a plane-wave PAW code, using HSEsol, a hybrid of PBEsol with a quarter of exact exchange at short range, with spin. DFT starts from a learned potential's guess (PET-MAD or PET-OMat) where that lies near the starting structure, and from the starting structure too where the guess goes far. A few collinear magnetic orders are tried wherever a moment survives, and the relaxation keeps the starting symmetry unless such an order lowers it. All this is at 0 K, for perfectly ordered crystals, without zero-point energy, spin–orbit coupling, a Hubbard U or long-range dispersion forces. Here r²SCAN relaxes each crystal first and searches its magnetic orders. HSEsol then relaxes it again on a coarser k-mesh, and its energy is corrected to the usual mesh by the change that r²SCAN shows between the two. In HSE06, where we tested it, that leaves an error of about 2 meV per atom in an insulator, and up to 20 in a metal. Where both functionals give a crystal no moments and a gap of over 0.15 eV, and r²SCAN shows that the coarser mesh displaces its structure, that is corrected in the same way.", "caveats": ["HSEsol keeps HSE06's screening length, which HSE06's authors chose partly by its agreement with 13 solids' measured band gaps, and this crystal may have been among them."]}, "notes": ["Thorium has no stable isotope, so this crystal is radioactive."], "structure": {"origin_choice": 2, "cell": {"a": 3.992, "c": 6.978}, "sites": [["Th", "2c", 0.25, 0.25, 0.1881], ["O", "2a", 0.75, 0.25, 0], ["Se", "2c", 0.25, 0.25, 0.6362]], "relaxed_in": "HSEsol", "starting_structure": "a measured one from the Crystallography Open Database", "before_relaxation": {"space_group": "P4/nmm", "origin_choice": 2, "cell": {"a": 4.018, "c": 7.02}, "sites": [["Th", "2c", 0.25, 0.25, 0.1896], ["O", "2a", 0.75, 0.25, 0], ["Se", "2c", 0.25, 0.25, 0.6367]]}}, "values": {"volume_Å3_per_atom": 18.54, "density_g_per_cm3": 9.76, "formation_energy_eV_per_atom": -3.196, "band_gap_eV": 1.39, "least_direct_gap_eV": 1.39, "magnetic_order": "none"}, "measured": ["Measured at 100 K: a = 4.018 Å and c = 7.020 Å (Koscielski et al., Inorganic Chemistry, 2012; COD 4329800). The relaxed volume is 1.9% smaller. In the measured cell, the relaxed fractional coordinates put every atom within 0.02 Å of its measured place."], "notes_on_the_results": {"notes": ["Relaxed ThOSe: space group P4/nmm, 6 atoms in the primitive cell, 18.54 Å³ per atom, 9.76 g/cm³", "Neighbours: Th has 4 O at 2.39 Å and 5 Se (4 at 3.08 and 1 at 3.13 Å) [1 more Se at 3.85 Å]. O has 4 Th at 2.39 Å. Se has 5 Th (4 at 3.08 and 1 at 3.13 Å). The shortest Th–Th distance is 3.86 Å.", "Formation energy: −3.196 eV per atom, from fcc Th (space group Fm-3m), O₂ molecules and trigonal Se (space group P3_121).", "Magnetism: no moments.", "r²SCAN had relaxed the crystal to 19.22 Å³ per atom.", "Band gap (HSEsol): 1.39 eV, direct, at Γ. On this structure r²SCAN's gap is 1.10 eV, and direct."]}, "run_times": {"this_calculation": ["r²SCAN single point, 4 runs (6 atoms): from 4 s (75 k-points) to 10 s (384 k-points) on 4 vCPUs (AMD EPYC), summing to 26 s.", "r²SCAN relaxation (6 atoms, 72 k-points, 7 steps): 9 s on 4 vCPUs (AMD EPYC).", "HSEsol relaxation (6 atoms, 75 k-points, 6 steps): 61 s on 16 vCPUs (AMD EPYC).", "r²SCAN single point with band energies, 2 runs (6 atoms, 96 k-points): 4 s (bands at 3 k-points) and 6 s (bands at 78 k-points) on 4 vCPUs (Intel Xeon).", "HSEsol single point (6 atoms, 128 k-points): 19 s on 16 vCPUs (Intel Xeon).", "Together these used 24 vCPU-minutes."]}}